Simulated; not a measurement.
{"step": "CpH* → (Cp)* + H*", "abbreviations": {"CpH": "cyclopentadiene, C5H6", "Cp": "cyclopentadienyl, C5H5"}, "face": "Pt(111)", "about": "Part of a network of reactions for the thermal atomic layer deposition of Pt on itself. The slab was cut from the crystal at rev-vdW-DF2's lattice (a = 3.954 Å), and is 6.8 Å thick, with its lowest 50% of atoms held. In rev-vdW-DF2's tests of this slab with Cl, CO and an adatom, a finer k-mesh than the energies' moved an energy of adsorption by up to 0.02 eV (1.5%), a wider cell (where the site was the same) by 0.03 eV (1.7%), and more held layers by 0.04 eV (2.7%), where the percentages are of those energies' mean size.", "method": "Plane-wave PAW DFT in our DFT code. rev-vdW-DF2 made the structures and vibrations, from starts that learned potentials proposed, and r²SCAN+rVV10, optB88-vdW and RPBE are single points on those structures. optB88-vdW is close kin to rev-vdW-DF2, so their agreement shows little, and RPBE has no dispersion, so it binds large fragments too weakly. A star marks what is adsorbed. Each fragment is alone in its cell on a clean face, where a film that grows is crowded and rough. Energies are electronic, with no zero-point energy unless they say so. The slab is Pt76, with its lowest 38 atoms held, in a cell of 1.29 nm² by 25 Å, with a dipole correction. Its k-mesh is 2×2 shifted for structures and 3×3 shifted for energies, which are extrapolated from a Gaussian smearing of 0.2 eV. Each energy had a search for lower electronic states. rev-vdW-DF2's also tested for a magnet, and the other methods have spin only where it found one. Wavenumbers are with the slab held still, so by the reduced mass the stretch of a bond to one of its atoms is too low, by up to about half where that atom is much the lighter. Reactants and products are each at their lowest found, and apart, from runs that aren't among those timed here. Free molecules and solids were relaxed in rev-vdW-DF2 too, in cells and meshes of their own, and each method has one cutoff for them and the slab. Atoms count as bonded within 1.22 times the sum of their covalent radii plus 0.1 Å, and hollows of different stacking aren't told apart.", "search": "The learned potential PET-MAD began 18 scans and 40 guesses with the bonds half made, and refined the lowest, which it also tried at 24 other places. Another learned potential climbed from 32 copies of the lowest tops. DFT tried 4 of the lowest paths, and a lower one may exist. Moves between sites and conformers are taken to be faster than the step. One calculator jumped between all these structures, which is the likely cause of any warning on its trajectory's energy.", "known_errors": ["Against 15 barriers of small molecules on Ru, Rh, Ir and NiAl, derived from measurements (three are those of functionals that match molecular beams, one of them RPBE), the mean absolute error was 0.41 eV (46% of the mean size) in rev-vdW-DF2, 0.50 (55%) in r²SCAN+rVV10, 0.35 (39%) in optB88-vdW and 0.16 (18%) in RPBE. On average rev-vdW-DF2 put the 7 from the gas 0.56 eV (77%) too low, the 5 splittings on the surface 0.29 eV (31%) too low and the 3 recombinations 0.28 eV (22%) too high. In rev-vdW-DF2, 29 differences between them of over 0.2 eV (0.87 on average) were 58% off, and 86% had the right sign. So rev-vdW-DF2 missed our pass mark (0.2 eV and 25%, with differences under 50% off and 85% right in sign). RPBE met it. Trends between faces are barely tested. No measured case had a halogen, a precursor or a large ligand, or was on Mo or a silicide.", "A random 162 steps were searched again on PET-MAD alone, about three times as hard and from another seed. In rev-vdW-DF2 its top was over 0.1 eV lower (about 14% of a typical barrier) in 24, and that much higher in 11. Only 10 of the lower ones were converged saddles that lead to the products, and those were at most 0.5 eV lower.", "As a test of the program alone, VASP made r²SCAN+rVV10 single points on the same structures for 1099 steps of smaller fragments without spin. Its barriers differed from our DFT code's by a mean 0.004 eV (0.6% of their mean size), and by at most 0.03."], "outcome": "The top is a saddle that was converged on DFT's forces, with a negative curvature along its mode. DFT relaxations from its two sides gave the structures before and after it. Those could stop at 0.05 eV/Å, so either may be a shelf and no true minimum.", "top_above_the_reactants_eV": {"rev-vdW-DF2": 0.78, "r²SCAN+rVV10": 0.79, "optB88-vdW": 0.84, "RPBE": 0.89, "range": "0.11 eV, 13% of their mean size (0.06 eV without RPBE)"}, "top_above_the_free_molecule_eV": {"rev-vdW-DF2": -1.59, "r²SCAN+rVV10": -2.03, "optB88-vdW": -1.41, "RPBE": 0.02, "range": "2.05 eV, 162% of their mean size (0.62 eV without RPBE)", "signs": "too near zero to tell"}, "reaction_energy_eV": {"rev-vdW-DF2": -0.17, "r²SCAN+rVV10": -0.27, "optB88-vdW": -0.06, "RPBE": -0.01, "range": "0.26 eV, 204% of their mean size (0.21 eV without RPBE)", "signs": "too near zero to tell"}, "rates": {"about": "By transition-state theory, at kT/h over the highest in free energy of the top and the two sides, with no tunnelling, diffusion or count of equivalent paths. Where two fragments meet, a constant is per site, and is to be multiplied by both coverages. The adsorbate's atoms vibrate harmonically on a rigid slab, with imaginary modes and those under 50 cm⁻¹ raised to that, which understates the entropy of what is loosely bound.", "°C": [200, 300, 400], "forward": {"rev-vdW-DF2_zero_point_change_to_the_top_eV": -0.19, "rev-vdW-DF2_prefactor_over_the_top_at_300_°C_per_s": "1.7e+13", "log10_rate_constant_per_s": {"rev-vdW-DF2": [6.8, 8.0, 8.9], "r²SCAN+rVV10": [6.7, 7.9, 8.8], "optB88-vdW": [6.2, 7.5, 8.5], "RPBE": [5.7, 7.1, 8.1], "range": [1.1, 0.9, 0.8], "range_without_RPBE": [0.6, 0.5, 0.4]}}, "backward": {"rev-vdW-DF2_zero_point_change_to_the_top_eV": -0.01, "rev-vdW-DF2_prefactor_over_the_top_at_300_°C_per_s": "1.9e+13", "log10_rate_constant_per_s": {"rev-vdW-DF2": [3.2, 5.0, 6.3], "r²SCAN+rVV10": [2.0, 4.0, 5.4], "optB88-vdW": [3.8, 5.5, 6.7], "RPBE": [3.8, 5.5, 6.7], "range": [1.8, 1.5, 1.3], "range_without_RPBE": [1.8, 1.5, 1.3]}}, "from_the_gas": {"about": "Of an ideal gas that is trapped at every collision, and then either leaves or takes this step, on 15 sites a nm².", "collisions_per_site_and_s_at_10_Pa": [9900.0, 9000.0, 8300.0], "log10_chance_per_collision": {"rev-vdW-DF2": [0.0, 0.0, 0.0], "r²SCAN+rVV10": [0.0, 0.0, 0.0], "optB88-vdW": [0.0, 0.0, 0.0], "RPBE": [-4.5, -4.5, -4.5], "range": [4.5, 4.5, 4.5], "range_without_RPBE": [0.0, 0.0, 0.0]}}}, "in_rev-vdW-DF2": {"apart": {"CpH*": "C to 1 Pt (×4)", "(Cp)*": "C to 1 Pt (×5)", "H*": "H to 3 Pt"}, "along_the_path": {"before": {"eV_against_the_top_on_the_structures_mesh": -0.72, "parting_C7–H8_Å": 1.1, "bonded": "C to 1 Pt (×4)"}, "top": {"eV_against_the_top_on_the_structures_mesh": 0.0, "parting_C7–H8_Å": 1.65, "bonded": "C to 1 Pt (×4); H to 1 Pt"}, "after": {"eV_against_the_top_on_the_structures_mesh": -0.74, "parting_C7–H8_Å": 2.88, "bonded": "C to 1 Pt (×5); H to 1 Pt"}}, "at_the_top": {"bonds_to_the_slab_Å": {"C1–Pt(s)": [2.24], "C3–Pt(s)": [2.11], "C5–Pt(s)": [2.15], "H8–Pt(s)": [1.61], "C10–Pt(s)": [2.23]}, "own_bonds_Å": {"C1–C3": 1.48, "C3–C5": 1.51, "C5–C7": 1.46, "C1–C10": 1.43, "C7–C10": 1.45}, "bader_charge_e": 0.21, "bader_charges_e": {"C1": -0.06, "C3": -0.04, "C5": -0.05, "C7": -0.04, "C10": -0.04}, "work_function_eV": {"clean": 5.95, "with_it": 4.84}, "d_band_centre_of_the_bonded_atoms_when_clean_eV": -2.18, "largest_move_of_a_slab_atom_Å": 0.22, "wavenumbers_cm-1": "715i 132 146 170 241 349 370 541 559 616 730 753 775 825 848 892 901 913 937 985 1015 1038 1204 1228 1271 1328 1341 1789 2995 3051 3066 3072 3111", "structure_Å": "C1 0.00 0.00 2.14; H2 1.06 0.04 2.38; C3 -0.75 -1.27 2.04; H4 -0.42 -2.11 2.66; C5 -2.21 -0.88 2.15; H6 -2.90 -1.57 2.65; C7 -2.24 0.53 2.53; H8 -3.14 1.56 1.60; H9 -2.96 0.92 3.26; C10 -0.91 1.09 2.37; H11 -0.62 2.07 2.74; Pt(s) -0.49 0.98 0.18; Pt(s) -0.28 -1.92 0.09; Pt(s) -2.85 -0.84 0.10; Pt(s) -3.17 2.00 0.05"}}, "notes": ["No barrier was sought between the gas and its adsorbed state."], "run_times": ["a search for a fragment's poses with the learned potential PET-MAD (87 atoms): 558 s on 16 vCPUs (Intel Xeon).", "a search for a step's saddles with the learned potential PET-MAD (87 atoms): 1,252 s on 16 vCPUs (AMD EPYC).", "rev-vdW-DF2 search for a saddle and its ends in our DFT code, with the learned potential PET-MAD choosing the steps, 2 runs (87 atoms): 1,268 to 3,124 s each on 16 vCPUs (Intel Xeon).", "rev-vdW-DF2 relaxation of a slab in our DFT code (76 atoms): 85 s on 16 vCPUs (Intel Xeon).", "rev-vdW-DF2 single point on a slab in our DFT code, with a search for lower electronic states, 3 runs (76 to 87 atoms): 26 to 906 s each on 16 vCPUs (AMD EPYC).", "r²SCAN+rVV10 single point on a slab in our DFT code, with a search for lower electronic states, 2 runs (76 to 87 atoms): 201 to 577 s each on 16 vCPUs (AMD EPYC, Intel Xeon).", "optB88-vdW single point on a slab in our DFT code, with a search for lower electronic states, 2 runs (76 to 87 atoms): 106 to 120 s each on 16 vCPUs (AMD EPYC).", "RPBE single point on a slab in our DFT code, with a search for lower electronic states, 2 runs (76 to 87 atoms): 88 to 89 s each on 16 vCPUs (AMD EPYC, Intel Xeon).", "searches for saddles and their ends with a learned potential, and not DFT (87 atoms): 17 s on one shared H100.", "rev-vdW-DF2 force constants of an adsorbate by finite differences in our DFT code, 2 runs (87 atoms): 835 to 905 s each on 16 vCPUs (AMD EPYC)."]}